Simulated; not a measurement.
{"property": "core-level binding energies and their shifts (XPS)", "surface": "hydroxylated bixbyite Y₂O₃(111), with 3.1 bridging OH per nm²", "species": "HCOOH (formic acid), after a reaction on the surface. It is split into CHO2 (bonded to the surface's Y) and H (bonded to the surface's O). Within the adsorbate 1 O–H bond opened.", "structure_from": "r²SCAN+rVV10 in our DFT code relaxed it, after a search with a learned potential. That search was for the whole adsorbate and met this product on the way, so other products may lie lower, and the barrier to it wasn't calculated. In that functional it lies at -2.77 eV from the clean slab and the free adsorbate.", "series": ["Core levels of the products of the adsorption of HCOOH on hydroxylated crystalline oxides, changing the oxide", "Core levels of the products of the adsorption of HCOOH on bixbyite Y₂O₃(111), changing how the surface is ended"], "slab": "The slab was cut from the bulk crystal, with 3 trilayers, of which the lowest is held. Water was split on it, at places that were sought with the learned potential PET-MAD and ranked in r²SCAN+rVV10. Its back has the same ending, which is held too. Here its cell has 14 H, 80 O, 48 Y and C in all, on 1.94 nm², which makes 0.52 of the added species per nm².", "definition": "A binding energy is the energy that takes one electron out of that atom's core shell, with the other electrons relaxed and the nuclei held, as in the main line of an X-ray photoelectron spectrum (XPS). It counts from the clean face's vacuum level, with the substrate's own lines held where they are on the clean face, as spectra are aligned in practice. A measured spectrum counts from the sample's Fermi level, and so lies several eV lower, so it's the distances between the lines here, the substrate's included, that compare with one. A shift is this line less the other, so that a positive one is a higher binding energy. Its initial-state part is the change in the depth of the shell's Kohn–Sham level without a hole, and its final-state part is the rest, which is negative where the hole is better screened. Satellites, multiplets and vibrations are left out.", "method": "Plane-wave PAW DFT in VASP 6.6.1, in r²SCAN, HSE06 and PBEsol, all on that one structure, with a cutoff of 450 eV, real-space projectors, Gaussian smearing of 0.05 eV, the Γ point, and the Coulomb kernel cut off across the vacuum. The PAW files are H, O, Y_sv and C. Each energy is the difference of two self-consistent total energies, with and without the hole (ΔSCF). The hole is spherical and has no spin, and the rest of the core is frozen. The runs have no spin. The electron leaves the slab. Our own classical correction turns the thin slab, with a hole in every cell, into a thick solid with one hole. It treats the hole as a charge in a layered dielectric (after Komsa and Pasquarello, Phys. Rev. Lett. 110, 095505, 2013), whose permittivity is the slab's own answer to a field in r²SCAN. With a hole the bands' fillings are held, with few or no empty bands, so VASP's warnings of too few bands and of their order are expected. The energy is minimised until a step gains under 3 meV, or for at most 16 steps (twice, if those still gain over 30), in PBEsol from the ground state's orbitals, and then in each other functional from the last one's. That aims at the state which grows out of the ground state, though where the hole pulls an empty level down, electrons can drift into it. Charges are Bader's, from critic2, and count the hole's own. They're only a rough guide to a shift, since a hole makes its atom's basin swell, and the border between two atoms of one element moves easily. So a species' gain of Bader electrons overstates what the hole draws from the slab, most of all where its atom is bonded to the surface. A bond here is a distance within about 0.4 Å of the sum of two covalent radii.", "scale": "The calculation gives only differences, so each functional is made to match one measured line of each element, which no shift depends on: O 1s at 539.9 eV in H2O gas (as given by Ozaki et al., 2016); C 1s at 290.84 eV in CH4 gas (as given by Wang and Chong, 2025); Y 3d5/2 at 155.8 eV from the Fermi level in yttrium (as given by the X-Ray Data Booklet), with HSE06 made to match r²SCAN on YCp3 gas instead. ", "known_errors": "Our lab check was on OH, water and small molecules on oxides, half of them on TiO₂. r²SCAN missed 14 measured shifts between two lines of one element in one sample by 0.30 eV on average, or 11% of their mean size (HSE06 by 0.31 eV and PBEsol by 0.29 eV), and by 1.1 at most, and had the right sign in 14 of the 14 of 0.2 eV or more. It missed 4 distances between lines of unlike elements by 0.34 eV on average, or 0.16% (HSE06 by 0.26 eV and PBEsol by 0.53 eV), and by 0.5 at most. That met our own marks. It had no case like this one, with such a species on this sort of substrate, so these values' errors may be larger. A transition metal's own line in a compound is less sure: r²SCAN missed 6 measured shifts of Ti, Cr, Fe and Co between gases by 0.45 eV on average, or 18% (HSE06 by 0.30 eV). The scale of Y is set in a metallic crystal, and carries over to other materials less well. On such scales r²SCAN's binding energies of gases were off from measurements by -0.1 to +0.1 eV for Sn, -1.2 to -0.3 eV for Ti, -1.1 to -0.3 eV for Cr, +0.3 to +0.4 eV for Fe and +0.2 to +0.9 eV for Co (at most 0.3%), and no other element was tested. A distance between such a line and another element's has that error too, and shifts between like compounds should be surer. On the molecules by which we chose the PAW files, r²SCAN's shifts differed on average from those of all-electron PySCF, whose whole core relaxes, by 0.03 eV for O (2%; 8 molecules; 0.05 eV in the final-state part alone), 0.05 eV for C (1%; 10 molecules; 0.03 eV in the final-state part alone) and 0.01 eV for Y (1%; 3 molecules; 0.03 eV in the final-state part alone). In tests on a few insulators and semiconductors, a line moved by 0.03 eV on average and 0.16 at most with the holes twice as far apart, at the same coverage (21 holes, in PBEsol); by 0.03 eV on average and 0.10 at most with a thicker slab (9 holes, in PBEsol); by 0.01 eV on average and 0.08 at most with a finer k-mesh (15 holes, in PBEsol); by 0.03 eV on average and 0.13 at most with a cutoff of 600 eV and exact projectors (9 holes, in r²SCAN). Between our thin slabs of one compound, the distance of the substrate's own lines from each other varies by up to about 0.4 eV (0.7 in SrTiO₃). No shift of a surface species from a free molecule was checked against measurements, and such a one also has the error of the face's vacuum level. The lines are for this coverage, and include the field of the species in the other cells. In three PBEsol tests outside metals, a quarter of the coverage moved a line by 0.14 to 0.37 eV, or 14 to 27% of the species' change to the vacuum level. A line also depends on its structure: bonds 0.02 Å shorter moved one molecule's Hf 4f by 0.22 eV.", "substrate": {"about": "Its own lines are of a hole on one atom near the clean slab's middle, which is only 4 Å under its outermost atoms, moved by their initial-state shifts to the mean of that element's atoms there.", "binding_energy_eV": {"Y 3d5/2": {"r²SCAN": 159.92, "HSE06": 160.01, "PBEsol": 159.85}, "O 1s": {"r²SCAN": 532.89, "HSE06": 532.81, "PBEsol": 533.15}}, "standard_deviation_of_those_atoms'_levels_in_r²SCAN_eV": {"Y": 0.16, "O": 0.09}, "electronic_permittivity_in_the_slab's_middle_in_r²SCAN": 3.8, "change_of_the_vacuum_level_from_the_clean_face's_in_r²SCAN_eV": 0.07}, "lines": [{"line": "O 1s", "atom": "O1", "which_is": "O in CHO2, bonded to C, and to 2 Y of the surface", "atoms_like_it_with_itself": 1, "bond_lengths_ang": {"C": [1.26], "surface Y": [2.6, 2.74]}, "height_over_the_clean_face's_outermost_heavy_atom_ang": 0.2, "binding_energy_eV": {"r²SCAN": 536.11, "HSE06": 536.05, "PBEsol": 536.14}, "shifts": [{"from": "the substrate's own line", "eV": {"r²SCAN": 3.22, "HSE06": 3.24, "PBEsol": 2.99}, "initial-state_part_in_r²SCAN_eV": 1.91, "final-state_part_in_r²SCAN_eV": 1.31}, {"from": "free HCOOH's O bonded to C", "eV": {"r²SCAN": -2.77, "HSE06": -2.82, "PBEsol": -2.82}, "initial-state_part_in_r²SCAN_eV": -0.83, "final-state_part_in_r²SCAN_eV": -1.94}], "in_r²SCAN": {"bader_charge_without_and_with_the_hole_e": [-1.32, -0.75], "species'_gain_of_bader_electrons_with_the_hole": 0.15, "correction_for_the_hole's_images_already_included_eV": 1.8}}, {"line": "C 1s", "atom": "C2", "which_is": "C in CHO2, bonded to H and 2 O", "atoms_like_it_with_itself": 1, "bond_lengths_ang": {"H": [1.11], "O": [1.25, 1.26]}, "height_over_the_clean_face's_outermost_heavy_atom_ang": 1.0, "doubt": "Its energy was slow to settle, probably as electrons drifted into a level that the hole pulls down. So every functional's value may include some or all of that transfer, and a measured line may be split, or lie higher. ", "binding_energy_eV": {"r²SCAN": 292.63, "HSE06": 293.02, "PBEsol": 292.49}, "shifts": [{"from": "free HCOOH's C bonded to H and 2 O", "eV": {"r²SCAN": -3.09, "HSE06": -2.89, "PBEsol": -3.1}, "initial-state_part_in_r²SCAN_eV": -0.91, "final-state_part_in_r²SCAN_eV": -2.18}], "in_r²SCAN": {"bader_charge_without_and_with_the_hole_e": [1.68, 0.46], "species'_gain_of_bader_electrons_with_the_hole": 0.4, "correction_for_the_hole's_images_already_included_eV": 1.76}}, {"line": "O 1s", "atom": "O3", "which_is": "O in CHO2, bonded to C, and to Y of the surface", "atoms_like_it_with_itself": 1, "bond_lengths_ang": {"C": [1.25], "surface Y": [2.4]}, "height_over_the_clean_face's_outermost_heavy_atom_ang": 0.8, "binding_energy_eV": {"r²SCAN": 536.28, "HSE06": 536.24, "PBEsol": 536.32}, "shifts": [{"from": "the substrate's own line", "eV": {"r²SCAN": 3.39, "HSE06": 3.43, "PBEsol": 3.17}, "initial-state_part_in_r²SCAN_eV": 1.97, "final-state_part_in_r²SCAN_eV": 1.42}, {"from": "free HCOOH's O bonded to C", "eV": {"r²SCAN": -2.6, "HSE06": -2.63, "PBEsol": -2.64}, "initial-state_part_in_r²SCAN_eV": -0.77, "final-state_part_in_r²SCAN_eV": -1.83}], "in_r²SCAN": {"bader_charge_without_and_with_the_hole_e": [-1.27, -0.72], "species'_gain_of_bader_electrons_with_the_hole": 0.15, "correction_for_the_hole's_images_already_included_eV": 1.84}}, {"line": "Y 3d5/2", "atom": "Y4", "which_is": "surface Y bonded to 6 O, and to O of the species", "atoms_like_it_with_itself": 2, "bond_lengths_ang": {"O": [2.22, 2.27, 2.28, 2.29, 2.32, 2.9], "species O": [2.74]}, "height_over_the_clean_face's_outermost_heavy_atom_ang": -1.5, "binding_energy_eV": {"r²SCAN": 160.45, "HSE06": 160.56, "PBEsol": 160.35}, "shifts": [{"from": "the substrate's own line", "eV": {"r²SCAN": 0.53, "HSE06": 0.54, "PBEsol": 0.5}, "initial-state_part_in_r²SCAN_eV": 0.53, "final-state_part_in_r²SCAN_eV": 0.0}], "in_r²SCAN": {"bader_charge_without_and_with_the_hole_e": [2.23, 2.53], "correction_for_the_hole's_images_already_included_eV": 1.62}}, {"line": "O 1s", "atom": "O5", "which_is": "surface O bonded to H and 3 Y", "atoms_like_it_with_itself": 1, "bond_lengths_ang": {"H": [0.96], "Y": [2.35, 2.41, 2.48]}, "height_over_the_clean_face's_outermost_heavy_atom_ang": -0.6, "binding_energy_eV": {"r²SCAN": 535.76, "HSE06": 535.72, "PBEsol": 535.77}, "shifts": [{"from": "the substrate's own line", "eV": {"r²SCAN": 2.86, "HSE06": 2.91, "PBEsol": 2.62}, "initial-state_part_in_r²SCAN_eV": 1.53, "final-state_part_in_r²SCAN_eV": 1.33}], "in_r²SCAN": {"bader_charge_without_and_with_the_hole_e": [-1.4, -0.85], "correction_for_the_hole's_images_already_included_eV": 1.7}}, {"line": "Y 3d5/2", "atom": "Y6", "which_is": "surface Y bonded to 5 O, and to O of the species", "atoms_like_it_with_itself": 1, "bond_lengths_ang": {"O": [2.24, 2.25, 2.27, 2.29, 2.35], "species O": [2.6]}, "height_over_the_clean_face's_outermost_heavy_atom_ang": -1.5, "binding_energy_eV": {"r²SCAN": 160.45, "HSE06": 160.55, "PBEsol": 160.34}, "shifts": [{"from": "the substrate's own line", "eV": {"r²SCAN": 0.53, "HSE06": 0.54, "PBEsol": 0.49}, "initial-state_part_in_r²SCAN_eV": 0.52, "final-state_part_in_r²SCAN_eV": 0.01}], "in_r²SCAN": {"bader_charge_without_and_with_the_hole_e": [2.22, 2.52], "correction_for_the_hole's_images_already_included_eV": 1.62}}], "agreement_of_the_functionals": {"shifts_whose_sign_they_agree_on": 8, "shifts_whose_sign_they_disagree_on": 0, "their_mean_span": "0.15 eV, or 6% of the shifts' mean size"}, "clean_face's_top_atoms'_binding_energies_in_r²SCAN_eV": ["O bonded to H and 3 Y, 0.0 Å deep: 535.30", "O bonded to H and 3 Y, 0.1 Å deep: 535.96", "Y bonded to 6 O, 1.6 Å deep: 160.32", "O bonded to 3 Y, 0.6 Å deep: 532.53", "Y bonded to 5 O, 1.2 Å deep: 160.03", "O bonded to 4 Y, 1.8 Å deep: 532.79"], "structure": {"about": "In Å, with z along the outward normal. The atoms with lines are numbered, and the rest of the species and the slab's nearest atoms follow.", "cell_ang": [[14.966, 0.0, 0.0], [-7.483, 12.961, 0.0], [0.0, 0.0, 22.0]], "atoms": ["O1 0.00 0.00 0.00", "C2 -0.74 0.55 0.87", "O3 -1.78 1.21 0.64", "Y4 -0.64 -2.06 -1.68", "O5 -2.41 3.86 -0.79", "Y6 1.63 1.11 -1.69", "H -0.45 0.42 1.93", "H -2.47 4.01 0.16", "O 1.28 -1.05 -2.15", "O 3.54 0.14 -1.01", "O 1.48 1.10 -3.95", "O -2.50 -3.17 -1.00", "O -2.33 -0.59 -2.06", "O -0.68 -1.90 -3.96", "O -0.27 2.34 -2.02", "O -0.16 -4.24 -2.32", "O 3.25 2.71 -2.29", "Y -4.45 4.54 -1.73", "Y -2.37 1.54 -1.66", "Y -0.22 4.57 -1.49", "H -4.05 0.35 0.66", "O 1.54 -3.21 -0.16", "O -4.43 2.30 -2.28", "O -4.51 0.20 -0.17", "O -4.12 6.49 -0.78", "O 1.55 3.89 -0.07", "H 1.42 -2.99 0.77", "O -0.75 4.65 -3.68", "O -0.57 6.75 -0.96", "Y -0.45 -4.06 -4.54", "Y 1.44 -1.13 -4.37"]}, "run_times": ["the ground state of a slab in VASP, in PBEsol and then r²SCAN and then HSE06, with its answer to a field (143 atoms): 5,042 s on 16 vCPUs (Intel Xeon).", "a core hole of a slab in VASP, in PBEsol and then r²SCAN and then HSE06, 6 runs (143 atoms): 2,031 to 5,610 s each on 16 vCPUs (AMD EPYC, Intel Xeon)."]}